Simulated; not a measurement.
{"subject": "A step of wet etching: the Zr–O bond of ZrF₃–OSi(OH)₃, attacked in water by F⁻, with 3 further water molecules", "context": "The cluster is a free molecule that stands for one site of a silicate of Zr, with no lattice to hold it. A metal starts with at most four neighbours here, fewer than it has in many solids, and so may react far more easily than its film. Its levels include its uptake of water, which is taken to be fast, so they aren't like for like with a nonmetal's. It can take up only the case's own few waters, which it shares with any second metal, so it may still have too few. The etchant is met in ammonium fluoride and buffered HF. Clusters and etchants are crossed systematically, so this needn't be a workable etch, and one step's rate isn't a film's etch rate.", "cluster_smiles": "O[Si](O)(O)[O:2][Zr:1]([F])([F])[F]", "etchant_smiles": "[F-:3]", "numbered_atoms": "1 is the centre, 2 leaves it, and 3 or an atom like it attacks. Protons on N, O, S and halogens are free to move, so the names are of the starting forms.", "total_charge": -1, "method": {"search": "A learned potential (OrbMol-v2), with a correction for the solvent that we fitted to DFT, searched at random for the complexes, intermediates and saddles, with protons passing directly or by way of the other molecules. It kept only paths on which the named etchant breaks the named bond, though a water may bind the centre too, and which leave the cluster's other bonds whole. So an attack by another of the molecules, on another bond or on a capping group may be faster. It also left out structures with a further bridge to a metal, which can be much lower. Most of that search ran on a quicker network that we taught to copy the potential, which then refined the lowest. A second search tried more of the waters on each metal, and other ways of sharing them and their protons, at the minima and saddles of the likelier paths, and a third did so again at those that then seemed to decide the barrier. DFT converged those that seemed clearly lower, and ωB97M-V chose among them. B3LYP-D4 binds each of a metal's ligands about 10 kJ/mol more weakly than ωB97M-V. That, and its liking for H₃O⁺, were then allowed for in choosing those forms, the paths and the side wells. All structures are closed shells, so no path by way of radicals, or of the solid's own electrons and holes, was searched.", "structures_and_vibrations": "B3LYP-D4 in PySCF, in a C-PCM continuum of water with SMD's radii (but at least 2 Å for metals), then converged the lowest candidates, followed each saddle downhill to both its ends by relaxations in short steps, and gave the vibrations, by differences of its forces. Its basis is def2-SVP on H to F, and def2-TZVP on heavier atoms without the main groups' f functions, with diffuse functions on N, chalcogens and halogens. Every structure, vibration and energy here is from DFT or beyond. ", "energies": "Final energies are single points by PySCF, in the def2-TZVPD basis with density fitting, in SMD's continuum of water at 25 °C, with SMD18's radii for Br and I and at least 2 Å for each metal. Elements past Kr have def2's scalar-relativistic core potentials, and there is no other relativity, no spin–orbit coupling and no counterpoise correction. The second continuum is C-PCM, with 1.2 times the van der Waals radii (1.32 Å for H, and at least 2.4 Å for metals) and no surface tensions. The values in a vacuum are on the same structures. There most ions with two or more negative charges don't bind their last electrons, which only the basis holds in. CCSD(T) is a composite estimate of its basis limit in a vacuum, with ωB97M-V's solvation energy added: Hartree–Fock in quadruple zeta, MP2's correlation extrapolated from triple and quadruple zeta (both by PySCF), and Psi4's DLPNO-CCSD(T) less its local MP2 in triple zeta, with its normal cut-offs, but for a tight one on pairs and looser ones on triples. The bases are jun-cc-pV(n+d)Z for H, B to F and Al to Cl, cc-pwCVnZ for the d block, and aug-cc-pwCVnZ less its highest diffuse shell for the heavier p block, with core potentials from Cu on. The d block's outer cores and the heavier p block's d shells are correlated, and other cores are frozen. On 14 small reactions of ours, the local approximation was 0.014 eV (0.6% of their mean size) from canonical CCSD(T) on average, and at most 0.04 eV (3%), and bound every complex a little too weakly.", "charges_and_bond_orders": "Charges, Wiberg's bond orders (both in intrinsic atomic orbitals) and frontier levels are ωB97M-V's in SMD. Atoms are numbered by their lines in that point's own structure, and angles are in degrees.", "free_energies": "A free energy adds to each method's energy the zero-point and thermal terms of a rigid rotor and harmonic oscillator, with Grimme's free-rotor entropy for soft modes, at 1 mol/L. Each state is the lowest arrangement that was found for it, with no symmetry number or entropy of conformers, so values are for one bond. Changes of conformer and of hydrogen bonds, the moves of protons away from an intermediate's centre or within the reactants' and products' complexes, and a metal's uptake of water are all taken to be fast.", "barriers_and_rates": "The barrier is the largest rise in free energy along the path, from the separate reactants, their complex, or any intermediate that is reached before that rise's top. B3LYP-D4, with estimated thermal terms, judges which minima off the path are so reached. But where such a minimum seemed deep enough to raise the barrier, and its way in lay within about 30 kJ/mol of that top, ωB97M-V at 25 °C settles it for all methods. Every method's barrier is along the path that is lowest by ωB97M-V, which needn't be its own lowest. Rates are Eyring's, with no tunnelling or recrossing. The continuum is that of pure water at 25 °C at every temperature, which is a rough stand-in for a hot or concentrated bath, and its own entropy is counted in the energy. Bringing molecules together costs a gas's entropy here, so a barrier from the separate reactants probably grows too fast with temperature, by roughly 15 kJ/mol in 100 K, and these rates give no reliable activation energy."}, "known_errors": "These calculations missed their check against measurements, in every method. On 31 measured rates of molecules in water, ωB97M-V's barriers are 13 kJ/mol (17%) off on average, which is over a hundredfold in rate. It orders 49 of 53 clearly different pairs of molecules' rates rightly, but its differences are about as far off as the measured ones are large. Against 19 etch rates of Si, Ge and their compounds, each taken as one site's barrier, it's 27 kJ/mol (30%) off, and orders only 16 of 21 clear pairs rightly, so it doesn't predict selectivities. Its 22 activation energies are 30 kJ/mol (51%) too low on average. No molecule tested an oxidation, fluoride's attack on Si, or any bond of Si or Ge but Si–O, and nothing tested HfO₂, ZrO₂, a low-k film or any III–V compound but AlN. For metals, ωB97M-V's barriers are 15 kJ/mol (29%) too low on average for eight exchanges on dissolved Al and Ga. Against nine etch rates of metals' oxides they are 44 (54%) too low, and order only 8 of 14 clear pairs rightly. In our own tests, three new searches in place of the one, with an earlier and less thorough way of following them up, moved 102 barriers by 4 kJ/mol (6%) on average, 13 of them by over 10, and by at most 26. Converging and vibrating the structures again in a triple-zeta basis on every atom moved 21 smaller cases' barriers by 1.2 kJ/mol (1.4%) on average, and by at most 4. The forces leave out the grid's response. Adding it, on a finer grid, moved 34 structures' free energies by 0.3 kJ/mol on average (0.4% of a typical barrier), and by at most 3.", "separate_reactants": {"about": "The zero of every level is the cluster alone at 1 mol/L, and the etchant together with its waters at 1 mol/L, each in the continuum. Its metal has taken up no more water there, so the other levels include any that it then binds.", "cluster": {"centre": "Zr6", "centre's_charge": 2.07, "centre's_neighbours": [{"atoms": "Zr6–O5", "group": "O(Si), which leaves", "length_ang": 1.943, "bond_order": 0.9, "charge": -0.92, "hydrogen_bonds_accepted": 0}, {"atoms": "Zr6–F7", "group": "F", "length_ang": 1.943, "bond_order": 0.76, "charge": -0.54, "hydrogen_bonds_accepted": 0, "angle_from_the_leaving_atom": 109}, {"atoms": "Zr6–F8", "group": "F", "length_ang": 1.942, "bond_order": 0.76, "charge": -0.54, "hydrogen_bonds_accepted": 0, "angle_from_the_leaving_atom": 109}, {"atoms": "Zr6–F9", "group": "F", "length_ang": 1.942, "bond_order": 0.76, "charge": -0.54, "hydrogen_bonds_accepted": 0, "angle_from_the_leaving_atom": 109}], "highest_filled_eV": -11.41, "lowest_empty_eV": 0.428}, "etchant_with_its_waters": {"molecules": "F⁻ + 3 H₂O", "highest_filled_eV": -11.043, "imaginary_modes_counted_as_real_per_cm": ["44i"]}}, "mechanism": "binding first: the metal takes a new group, beside its waters or in place of one, and the bond breaks afterwards", "lowest_path_found": [{"point": "the reactants' complex", "molecules": "SiZrH₇O₆F₃ + F⁻ + H₂O", "free_energy_at_25_C_kJ_per_mol": {"ωB97M-V": -85.7, "PBE0-D3(BJ)": -74.5, "r²SCAN-D4": -90.6, "LC-ωPBE-D3(BJ)": -76.0, "ωB97M-V in C-PCM": -133.2}, "energy_without_thermal_terms_by_ωB97M-V_kJ_per_mol": -169.5, "centre": "Zr6", "centre's_charge": 1.85, "centre's_neighbours": [{"atoms": "Zr6–O5", "group": "O(Si), which leaves", "length_ang": 2.008, "bond_order": 0.77, "charge": -0.96, "hydrogen_bonds_accepted": 0}, {"atoms": "Zr6–F7", "group": "F", "length_ang": 2.016, "bond_order": 0.62, "charge": -0.61, "hydrogen_bonds_accepted": 0, "angle_from_the_leaving_atom": 162}, {"atoms": "Zr6–F8", "group": "F", "length_ang": 1.984, "bond_order": 0.69, "charge": -0.57, "hydrogen_bonds_accepted": 0, "angle_from_the_leaving_atom": 98}, {"atoms": "Zr6–F9", "group": "F", "length_ang": 1.986, "bond_order": 0.69, "charge": -0.58, "hydrogen_bonds_accepted": 0, "angle_from_the_leaving_atom": 98}, {"atoms": "Zr6–O11", "group": "OH₂", "length_ang": 2.243, "bond_order": 0.37, "charge": -0.74, "hydrogen_bonds_accepted": 0, "angle_from_the_leaving_atom": 86}, {"atoms": "Zr6–O13", "group": "OH₂", "length_ang": 2.281, "bond_order": 0.33, "charge": -0.73, "hydrogen_bonds_accepted": 0, "angle_from_the_leaving_atom": 85}]}, {"point": "saddle 1", "what": "Between the two ends of its descents, Zr6–F10 forms.", "unstable_mode_per_cm": "108i", "that_mode_mostly_changes": ["Zr6–F10"], "free_energy_at_25_C_kJ_per_mol": {"ωB97M-V": -53.4, "PBE0-D3(BJ)": -37.4, "r²SCAN-D4": -56.7, "LC-ωPBE-D3(BJ)": -40.7, "ωB97M-V in C-PCM": -99.6}, "energy_without_thermal_terms_by_ωB97M-V_kJ_per_mol": -142.5, "centre": "Zr6", "centre's_charge": 1.85, "centre's_neighbours": [{"atoms": "Zr6–O5", "group": "O(Si), which leaves", "length_ang": 2.013, "bond_order": 0.75, "charge": -0.97, "hydrogen_bonds_accepted": 0}, {"atoms": "Zr6–F7", "group": "F", "length_ang": 1.986, "bond_order": 0.69, "charge": -0.57, "hydrogen_bonds_accepted": 0, "angle_from_the_leaving_atom": 99}, {"atoms": "Zr6–F8", "group": "F", "length_ang": 1.988, "bond_order": 0.69, "charge": -0.58, "hydrogen_bonds_accepted": 0, "angle_from_the_leaving_atom": 99}, {"atoms": "Zr6–F9", "group": "F", "length_ang": 2.0, "bond_order": 0.64, "charge": -0.6, "hydrogen_bonds_accepted": 0, "angle_from_the_leaving_atom": 154}, {"atoms": "Zr6–F10", "group": "F", "length_ang": 2.854, "bond_order": 0.09, "charge": -0.7, "hydrogen_bonds_accepted": 3, "angle_from_the_leaving_atom": 76}, {"atoms": "Zr6–O11", "group": "OH₂", "length_ang": 2.307, "bond_order": 0.31, "charge": -0.74, "hydrogen_bonds_accepted": 0, "angle_from_the_leaving_atom": 87}, {"atoms": "Zr6–O13", "group": "OH₂", "length_ang": 2.342, "bond_order": 0.28, "charge": -0.74, "hydrogen_bonds_accepted": 0, "angle_from_the_leaving_atom": 86}]}, {"point": "intermediate 1", "what": "an intermediate with the bond whole, and a new group other than water on the metal", "molecules": "SiZrH₅O₅F₄⁻ + 2 H₂O", "free_energy_at_25_C_kJ_per_mol": {"ωB97M-V": -109.3, "PBE0-D3(BJ)": -94.1, "r²SCAN-D4": -109.3, "LC-ωPBE-D3(BJ)": -96.6, "ωB97M-V in C-PCM": -159.9}, "energy_without_thermal_terms_by_ωB97M-V_kJ_per_mol": -194.2, "centre": "Zr6", "centre's_charge": 1.84, "centre's_neighbours": [{"atoms": "Zr6–O5", "group": "O(Si), which leaves", "length_ang": 2.028, "bond_order": 0.71, "charge": -0.98, "hydrogen_bonds_accepted": 0}, {"atoms": "Zr6–F7", "group": "F", "length_ang": 2.024, "bond_order": 0.6, "charge": -0.62, "hydrogen_bonds_accepted": 0, "angle_from_the_leaving_atom": 165}, {"atoms": "Zr6–F8", "group": "F", "length_ang": 2.011, "bond_order": 0.63, "charge": -0.61, "hydrogen_bonds_accepted": 0, "angle_from_the_leaving_atom": 92}, {"atoms": "Zr6–F9", "group": "F", "length_ang": 1.99, "bond_order": 0.68, "charge": -0.58, "hydrogen_bonds_accepted": 0, "angle_from_the_leaving_atom": 99}, {"atoms": "Zr6–F10", "group": "F", "length_ang": 2.06, "bond_order": 0.53, "charge": -0.61, "hydrogen_bonds_accepted": 1, "angle_from_the_leaving_atom": 90}, {"atoms": "Zr6–O13", "group": "OH₂", "length_ang": 2.289, "bond_order": 0.33, "charge": -0.73, "hydrogen_bonds_accepted": 0, "angle_from_the_leaving_atom": 84}]}, {"point": "saddle 2", "what": "Between the two ends of its descents, H19 moves from O13 to O12 and H20 moves from O12 to O5.", "unstable_mode_per_cm": "695i", "that_mode_mostly_changes": ["O5–H20", "O12–H20"], "free_energy_at_25_C_kJ_per_mol": {"ωB97M-V": -68.2, "PBE0-D3(BJ)": -58.2, "r²SCAN-D4": -78.7, "LC-ωPBE-D3(BJ)": -59.4, "ωB97M-V in C-PCM": -114.7}, "energy_without_thermal_terms_by_ωB97M-V_kJ_per_mol": -140.4, "centre": "Zr6", "centre's_charge": 1.85, "centre's_neighbours": [{"atoms": "Zr6–O5", "group": "O(Si), which leaves", "length_ang": 2.248, "bond_order": 0.37, "charge": -0.94, "hydrogen_bonds_accepted": 1}, {"atoms": "Zr6–F7", "group": "F", "length_ang": 1.99, "bond_order": 0.68, "charge": -0.58, "hydrogen_bonds_accepted": 0, "angle_from_the_leaving_atom": 174}, {"atoms": "Zr6–F8", "group": "F", "length_ang": 2.061, "bond_order": 0.53, "charge": -0.6, "hydrogen_bonds_accepted": 1, "angle_from_the_leaving_atom": 83}, {"atoms": "Zr6–F9", "group": "F", "length_ang": 2.045, "bond_order": 0.56, "charge": -0.6, "hydrogen_bonds_accepted": 1, "angle_from_the_leaving_atom": 86}, {"atoms": "Zr6–F10", "group": "F", "length_ang": 2.006, "bond_order": 0.64, "charge": -0.61, "hydrogen_bonds_accepted": 0, "angle_from_the_leaving_atom": 89}, {"atoms": "Zr6–O13", "group": "OH", "length_ang": 2.071, "bond_order": 0.67, "charge": -0.88, "hydrogen_bonds_accepted": 1, "angle_from_the_leaving_atom": 87}], "other_changing_bonds": [{"atoms": "O5–H20", "length_ang": 1.222, "bond_order": 0.4}, {"atoms": "O12–H20", "length_ang": 1.205, "bond_order": 0.42}, {"atoms": "O13–H19", "length_ang": 1.689, "bond_order": 0.12}]}, {"point": "intermediate 2", "what": "an intermediate with the bond whole, and a new group other than water on the metal", "molecules": "SiZrH₅O₅F₄⁻ + 2 H₂O", "free_energy_at_25_C_kJ_per_mol": {"ωB97M-V": -81.2, "PBE0-D3(BJ)": -68.6, "r²SCAN-D4": -85.5, "LC-ωPBE-D3(BJ)": -70.5, "ωB97M-V in C-PCM": -131.1}, "energy_without_thermal_terms_by_ωB97M-V_kJ_per_mol": -160.0, "centre": "Zr6", "centre's_charge": 1.86, "centre's_neighbours": [{"atoms": "Zr6–O5", "group": "OH(Si), which leaves", "length_ang": 2.323, "bond_order": 0.3, "charge": -0.87, "hydrogen_bonds_accepted": 0}, {"atoms": "Zr6–F7", "group": "F", "length_ang": 2.042, "bond_order": 0.55, "charge": -0.6, "hydrogen_bonds_accepted": 1, "angle_from_the_leaving_atom": 85}, {"atoms": "Zr6–F8", "group": "F", "length_ang": 1.998, "bond_order": 0.65, "charge": -0.6, "hydrogen_bonds_accepted": 0, "angle_from_the_leaving_atom": 86}, {"atoms": "Zr6–F9", "group": "F", "length_ang": 1.977, "bond_order": 0.71, "charge": -0.57, "hydrogen_bonds_accepted": 0, "angle_from_the_leaving_atom": 176}, {"atoms": "Zr6–F10", "group": "F", "length_ang": 2.046, "bond_order": 0.56, "charge": -0.6, "hydrogen_bonds_accepted": 1, "angle_from_the_leaving_atom": 82}, {"atoms": "Zr6–O12", "group": "OH", "length_ang": 2.062, "bond_order": 0.68, "charge": -0.87, "hydrogen_bonds_accepted": 1, "angle_from_the_leaving_atom": 84}]}, {"point": "held point 1", "what": "No lower saddle was found for this part, in which Zr6–O5 breaks. In its place this is the structure relaxed with O5–Zr6 held apart, from which DFT falls to the bonded side when it's let go.", "force_left_on_that_bond_eV_per_ang": 0.04, "free_energy_at_25_C_kJ_per_mol": {"ωB97M-V": -56.5, "PBE0-D3(BJ)": -51.0, "r²SCAN-D4": -62.5, "LC-ωPBE-D3(BJ)": -45.9, "ωB97M-V in C-PCM": -87.3}, "energy_without_thermal_terms_by_ωB97M-V_kJ_per_mol": -131.9, "centre": "Zr6", "centre's_charge": 1.93, "centre's_neighbours": [{"atoms": "Zr6–O5", "group": "OH(Si), which leaves", "length_ang": 3.789, "bond_order": 0, "charge": -0.94, "hydrogen_bonds_accepted": 0}, {"atoms": "Zr6–F7", "group": "F", "length_ang": 1.991, "bond_order": 0.66, "charge": -0.6, "hydrogen_bonds_accepted": 0, "angle_from_the_leaving_atom": 69}, {"atoms": "Zr6–F8", "group": "F", "length_ang": 2.029, "bond_order": 0.58, "charge": -0.58, "hydrogen_bonds_accepted": 1, "angle_from_the_leaving_atom": 84}, {"atoms": "Zr6–F9", "group": "F", "length_ang": 2.015, "bond_order": 0.6, "charge": -0.59, "hydrogen_bonds_accepted": 1, "angle_from_the_leaving_atom": 76}, {"atoms": "Zr6–F10", "group": "F", "length_ang": 2.022, "bond_order": 0.58, "charge": -0.58, "hydrogen_bonds_accepted": 1, "angle_from_the_leaving_atom": 69}, {"atoms": "Zr6–O12", "group": "OH", "length_ang": 1.959, "bond_order": 0.95, "charge": -0.83, "hydrogen_bonds_accepted": 0, "angle_from_the_leaving_atom": 173}], "other_imaginary_modes_counted_as_real_per_cm": ["22i"]}, {"point": "the products' complex", "molecules": "ZrH₃O₂F₄⁻ + SiH₄O₄ + H₂O", "free_energy_at_25_C_kJ_per_mol": {"ωB97M-V": -88.8, "PBE0-D3(BJ)": -74.2, "r²SCAN-D4": -91.2, "LC-ωPBE-D3(BJ)": -76.6, "ωB97M-V in C-PCM": -138.1}, "energy_without_thermal_terms_by_ωB97M-V_kJ_per_mol": -167.4, "centre": "Zr6", "centre's_charge": 1.86, "centre's_neighbours": [{"atoms": "Zr6–O5", "group": "OH(Si), which leaves", "length_ang": 4.262, "bond_order": 0, "charge": -0.89, "hydrogen_bonds_accepted": 1}, {"atoms": "Zr6–F7", "group": "F", "length_ang": 1.989, "bond_order": 0.68, "charge": -0.58, "hydrogen_bonds_accepted": 0}, {"atoms": "Zr6–F8", "group": "F", "length_ang": 2.002, "bond_order": 0.65, "charge": -0.6, "hydrogen_bonds_accepted": 0}, {"atoms": "Zr6–F9", "group": "F", "length_ang": 2.049, "bond_order": 0.56, "charge": -0.6, "hydrogen_bonds_accepted": 1}, {"atoms": "Zr6–F10", "group": "F", "length_ang": 2.047, "bond_order": 0.55, "charge": -0.59, "hydrogen_bonds_accepted": 1}, {"atoms": "Zr6–O12", "group": "OH", "length_ang": 2.059, "bond_order": 0.69, "charge": -0.86, "hydrogen_bonds_accepted": 1}, {"atoms": "Zr6–O13", "group": "OH₂", "length_ang": 2.277, "bond_order": 0.34, "charge": -0.73, "hydrogen_bonds_accepted": 0}]}], "barrier": {"at_25_C_kJ_per_mol": {"ωB97M-V": 52.8, "PBE0-D3(BJ)": 43.1, "r²SCAN-D4": 46.8, "LC-ωPBE-D3(BJ)": 50.7, "ωB97M-V in C-PCM": 72.6}, "range_over_the_methods_kJ_per_mol": 29.5, "that_range_as_percent_of_ωB97M-V's_barrier": 56, "by_ωB97M-V_it_runs": "from intermediate 1 to held point 1", "its_parts_by_ωB97M-V_kJ_per_mol": {"energy_in_a_vacuum": 12.1, "the_continuum": 50.2, "zero_point_energy": -7.5, "thermal_enthalpy": 0.2, "minus_T_times_entropy": -2.1}, "the_same_rise_by_the_structures'_B3LYP-D4_kJ_per_mol": 54.1}, "rates": [{"celsius": 25, "barrier_by_ωB97M-V_kJ_per_mol": 52.8, "log10_of_the_rate_per_second_with_1_mol_per_L_of_etchant": {"ωB97M-V": 3.5, "PBE0-D3(BJ)": 5.2, "r²SCAN-D4": 4.6, "LC-ωPBE-D3(BJ)": 3.9, "ωB97M-V in C-PCM": 0.1}}, {"celsius": 80, "barrier_by_ωB97M-V_kJ_per_mol": 52.7, "log10_of_the_rate_per_second_with_1_mol_per_L_of_etchant": {"ωB97M-V": 5.1, "PBE0-D3(BJ)": 6.5, "r²SCAN-D4": 6.0, "LC-ωPBE-D3(BJ)": 5.4, "ωB97M-V in C-PCM": 2.1}}], "net_reaction": {"about": "That bond's reaction with the neutral reagent, between separate molecules in the continuum with no explicit water, each at 1 mol/L but for water, which is pure. Against eight measured equilibria, ωB97M-V's net reactions are 28 kJ/mol (109%) too favourable for the four in which HF replaces a borate's OH, and 6 (47%) off on average for the rest. Against the NBS tables (Wagman et al., J. Phys. Chem. Ref. Data 11, Suppl. 2, 1982), ωB97M-V in SMD hydrates a lone HF 14 kJ/mol (43%) too weakly, and a water 4 kJ/mol (16%) too strongly, which by itself makes the side with HF too high.", "smiles": "F + O[Si](O)(O)[O][Zr]([F])([F])[F] >> O[Si](O)(O)O + [F][Zr]([F])([F])[F]", "free_energy_at_25_C_kJ_per_mol": {"ωB97M-V": -38.8, "PBE0-D3(BJ)": -36.8, "r²SCAN-D4": -42.7, "LC-ωPBE-D3(BJ)": -39.8, "CCSD(T)": -34.6, "ωB97M-V in C-PCM": -31.5}, "energy_without_thermal_terms_by_ωB97M-V_kJ_per_mol": -25.9}, "other_saddles_or_held_points": {"about": "These are the structures' own B3LYP-D4 energies, with no thermal terms, above the reactants' complex. None is on the paths above.", "list": [{"between": ["the products' complex", "intermediate 1"], "is_a_saddle": true, "energy_kJ_per_mol": 61.0, "changing_bonds_ang": ["O–Zr 3.05"]}]}, "starts_in_the_search": 11857, "doubts": ["Some of these results are doubtful; see the notes after them."], "series": ["MF₃–OSi(OH)₃, in which what changes is the element M", "ZrF₃–OSi(OH)₃ with each etchant"], "structures_ang": {"the separate cluster": ["O -0.455 2.127 -0.465", "Si -0.181 0.593 -0.975", "O -1.455 -0.042 -1.780", "O 1.003 0.496 -2.099", "O 0.182 -0.232 0.372", "Zr 0.445 -1.350 1.939", "F 2.032 -2.439 1.675", "F 0.681 -0.204 3.490", "F -1.121 -2.474 2.174", "H -0.705 2.794 -1.123", "H -2.318 -0.069 -1.340", "H 1.893 0.799 -1.866"], "the reactants' complex": ["O 2.044 -0.394 -1.629", "Si 1.979 -0.739 -0.022", "O 1.397 -2.247 0.256", "O 3.562 -0.708 0.415", "O 1.084 0.352 0.768", "Zr -0.416 1.523 1.408", "F -2.220 2.400 1.606", "F -0.149 1.278 3.359", "F 0.531 3.268 1.332", "F -1.146 -2.140 -0.287", "O -1.675 -0.331 1.323", "O -0.675 -0.472 -2.190", "O -0.889 1.769 -0.809", "H 1.159 -0.380 -2.056", "H 0.416 -2.328 0.097", "H 3.785 -0.895 1.338", "H -2.637 -0.258 1.419", "H -1.484 -1.101 0.670", "H -0.947 -1.188 -1.543", "H -1.171 -0.623 -3.008", "H -1.688 2.262 -1.053", "H -0.859 0.952 -1.393"], "saddle 1": ["O -0.039 -1.950 1.261", "Si 1.266 -0.990 1.000", "O 2.238 -1.572 -0.184", "O 2.259 -1.050 2.312", "O 0.744 0.503 0.654", "Zr -0.648 1.780 -0.043", "F 0.368 2.554 -1.564", "F -0.119 3.413 0.960", "F -2.509 2.320 -0.534", "F -2.112 -0.604 0.522", "O -1.097 0.209 -1.671", "O 1.125 -1.030 -2.656", "O -1.761 1.397 1.982", "H -0.903 -1.519 1.003", "H 1.914 -1.431 -1.103", "H 1.860 -0.891 3.180", "H -1.597 -0.434 -1.112", "H -0.322 -0.270 -2.059", "H 0.960 -1.792 -3.235", "H 1.644 -0.411 -3.195", "H -2.085 0.490 1.725", "H -1.186 1.278 2.755"], "intermediate 1": ["O 0.100 2.502 0.534", "Si -0.128 1.814 -0.942", "O 1.309 1.470 -1.668", "O -0.829 3.032 -1.795", "O -1.036 0.489 -0.847", "Zr -1.777 -1.350 -0.425", "F -2.299 -3.095 0.458", "F -3.579 -0.606 0.067", "F -2.365 -1.872 -2.252", "F 0.077 -2.187 -0.751", "O 2.258 -0.751 -0.336", "O 1.246 0.385 1.915", "O -1.070 -0.904 1.706", "H 0.523 1.900 1.186", "H 1.772 0.678 -1.308", "H -1.059 2.865 -2.720", "H 1.799 -0.055 1.222", "H 3.091 -1.224 -0.480", "H -0.202 -0.429 1.855", "H 1.752 0.354 2.741", "H -1.115 -1.620 2.359", "H 1.531 -1.397 -0.517"], "saddle 2": ["O -2.787 0.765 1.018", "Si -1.837 -0.565 1.010", "O -1.218 -0.920 2.487", "O -2.736 -1.904 0.722", "O -0.641 -0.337 -0.080", "Zr 0.078 1.297 -1.446", "F 0.656 2.870 -2.519", "F -1.385 2.402 -0.503", "F 1.379 1.765 0.060", "F -1.280 0.730 -2.809", "O 2.472 -0.112 1.664", "O 1.336 -1.719 -0.124", "O 1.467 -0.064 -2.156", "H -2.418 1.523 0.507", "H -0.552 -0.322 2.856", "H -3.292 -1.918 -0.071", "H 1.887 -1.273 0.583", "H 2.154 0.664 1.147", "H 1.616 -1.263 -0.976", "H 0.293 -1.122 -0.034", "H 1.370 -0.476 -3.028", "H 3.437 -0.023 1.693"], "intermediate 2": ["O 0.789 2.398 -0.493", "Si -0.465 1.503 -1.004", "O -1.889 1.809 -0.285", "O -0.544 1.811 -2.606", "O -0.154 -0.109 -0.695", "Zr -0.881 -1.622 0.911", "F 0.674 -0.910 2.027", "F -2.288 -2.131 -0.414", "F -1.387 -2.966 2.269", "F 0.474 -2.842 -0.017", "O 1.802 1.526 1.828", "O -2.043 -0.049 1.566", "O 1.847 -1.368 -1.782", "H 1.208 2.123 0.370", "H -2.097 1.174 0.465", "H -1.319 1.498 -3.096", "H 1.439 0.616 1.933", "H 2.765 1.413 1.802", "H 0.634 -0.510 -1.193", "H -1.844 0.395 2.404", "H 1.562 -2.157 -1.274", "H 1.719 -1.601 -2.715"], "held point 1": ["O -0.518 2.518 -0.825", "Si 0.910 1.811 -1.210", "O 0.822 0.771 -2.463", "O 1.880 3.006 -1.783", "O 1.512 1.095 0.127", "Zr -1.406 -0.538 1.909", "F -0.402 0.650 3.152", "F -1.741 -1.436 0.120", "F 0.106 -1.856 2.112", "F -1.986 1.154 0.967", "O 1.982 -1.550 0.119", "O -2.922 -1.192 2.962", "O 0.021 -1.740 -1.863", "H -1.085 2.055 -0.169", "H 0.501 -0.151 -2.297", "H 1.910 3.840 -1.292", "H 1.418 -1.775 0.888", "H 1.423 -1.786 -0.653", "H 1.747 0.127 0.111", "H -3.213 -0.919 3.845", "H -0.239 -2.382 -2.541", "H -0.720 -1.701 -1.215"], "the products' complex": ["O -0.945 2.916 2.842", "Si -0.701 1.667 1.818", "O -1.851 1.661 0.663", "O -0.693 0.341 2.753", "O 0.734 1.813 0.995", "Zr -0.214 -2.024 -0.599", "F -1.448 -3.582 -0.530", "F 1.415 -3.173 -0.790", "F -0.284 -1.855 -2.640", "F -1.796 -0.732 -0.462", "O 0.953 0.404 -3.474", "O 0.127 -1.766 1.415", "O 1.109 -0.188 -0.848", "H -1.029 3.812 2.483", "H -1.927 0.819 0.153", "H -0.392 -0.504 2.292", "H 1.764 0.245 -3.980", "H 1.547 1.897 1.519", "H 0.956 -2.052 1.826", "H 0.481 -0.457 -3.466", "H 1.031 0.561 -0.208", "H 1.164 0.194 -1.762"]}, "notes_on_the_results": {"doubts": ["The highest point of the climb is held point 1, and no saddle, so the barrier is only a rough one."]}, "run_times": ["search by a learned potential (OrbMol-v2) plus a model of solvation, 7 runs (10 to 22 atoms): 97 to 1,421 s each on 16 vCPUs (AMD EPYC, Intel Xeon).", "convergence of saddles, with the descents to their ends, by B3LYP-D4 in C-PCM water, in PySCF, 6 runs (22 atoms): 415 to 797 s each on 8 vCPUs (AMD EPYC, Intel Xeon).", "relaxation of the lowest candidates by B3LYP-D4 in C-PCM water, in PySCF, 5 runs (12 to 22 atoms): 338 to 567 s each on 8 vCPUs (AMD EPYC, Intel Xeon).", "vibrations by B3LYP-D4 in C-PCM water, in PySCF, 9 runs (12 to 22 atoms): 112 to 1,035 s each on 16 vCPUs (AMD EPYC, Intel Xeon).", "def2-TZVPD single points in PySCF, in four functionals in SMD water, and in ωB97M-V also in C-PCM and a vacuum, 15 runs (2 to 22 atoms): 11 to 1,171 s each on 4 vCPUs (AMD EPYC, Intel Xeon).", "relaxed scan of a bond by B3LYP-D4 in C-PCM water, in PySCF (22 atoms): 677 s on 8 vCPUs (Intel Xeon).", "relaxation of the lowest candidates by B3LYP-D4 in C-PCM water, in PySCF, 4 runs (2 to 10 atoms): 12 to 149 s each on 4 vCPUs (AMD EPYC, Intel Xeon).", "vibrations by B3LYP-D4 in C-PCM water, in PySCF, 4 runs (2 to 10 atoms): 7 to 75 s each on 4 vCPUs (AMD EPYC, Intel Xeon).", "search by a learned potential (OrbMol-v2) plus a model of solvation, 3 runs (2 to 9 atoms): 11 to 208 s each on 4 vCPUs (AMD EPYC)."]}